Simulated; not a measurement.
{"material": "amorphous SiO₂/largely crystalline HfO₂ with an oxide layer of Rb, at 10.9×10¹⁴ cations/cm²", "family": "thinner and thicker dipole layers between amorphous silica and largely crystalline hafnia", "design": {"dopant": "Rb", "codopant": null, "share": 50, "cations": 12}, "added_cations_1e14_per_cm2": {"Rb": 10.88}, "method": "Learned potentials made this structure. NEP89 quenched the two films, and PET-MAD relaxed them, and then, with every mass set to 25 u, melted the middle of the stack at 5000 K, held it at 3200 K for 4.5 ps, cooled it to 1400 K in 9 ps and then to 100 K, and relaxed it. r²SCAN at 500 eV (PAW, Γ point, dipole correction) then relaxed it for up to 12 steps, towards 0.12 eV/Å. Atoms tagged 0 stayed where the potentials put them, and those tagged 2 moved as one body. The undoped stacks' and crystalline oxides' values were calculated beforehand in the DFT code, with the same PAW files. A threshold shift is the vacuum step of a blank, which is the same stack with a layer of HfO₂, less this stack's. The blank's layer has as many cations as this one. What HSE06 adds to the blank is taken from a blank with eight. No cell was tested for whether bonds still join the silica to the hafnia.", "check_against_measurements": "At this dose the method failed its check. With La, Al and Y, mean shifts from the blank were 0.37 V off, where predicting no shift gives 0.29, though the three came out in the measured order. From the stack with no layer, which wasn't the check's zero, they were 0.20 V off. The measured values were interpolated or scaled from other doses, and the other elements and quantities are unchecked at this one. No measured shift was compared for Rb.", "limits": "There is no silicon channel, gate metal or fixed charge, and the layer was put at the interface by hand. The potentials have no explicit long-range electrostatics. PET-MAD's energies favour large dipoles more than r²SCAN's do, so it probably exaggerates differences between layers. The slab's free faces can set its gap. The melt's height is fixed by an assumed volume for each oxide, which the added thickness mostly repeats.", "note": "This is one small glass. Its step scatters from glass to glass by 0.6 to 1.2 V, depending on the layer, so only the mean of many is a prediction. A state's shares are as the DFT code divides it among the atoms, and another division would give other shares.", "zero_of_the_shifts": "The blank only adds HfO₂ to HfO₂, which should shift nothing, yet its vacuum step lies 0.41 ± 0.05 V from that of the stack with no layer, for an unknown cause. So the zero of these shifts is unsure by about that much, and those from the blank were mostly more negative than the measured ones.", "threshold_shift_of_all_cells_V": {"mean": -2.973, "standard_error": 0.124, "cells": 98, "mean_from_the_stack_with_no_layer": -2.576}, "r2SCAN": {"vacuum_step_hafnia_less_silica_eV": 0.696, "slab_gap_eV": 3.363, "highest_filled_state_shares": {"O": 0.96, "Si": 0.0, "Hf": 0.04, "Rb": 0.0}, "lowest_empty_state_shares": {"O": 0.58, "Si": 0.17, "Hf": 0.01, "Rb": 0.23}, "threshold_shift_V": -1.753, "largest_force_left_eV_per_angstrom": 0.055, "dopants": {"Rb": {"effective_coordination_number": 5.33, "oxygen_bond_angstrom": 2.913, "share_of_its_oxygens_on_Si": 0.33, "share_of_its_oxygens_on_Hf": 0.67}}, "Si_O_Si_bridges": 46, "oxygens_on_one_Si": 4, "O_O_bonds": 0}, "structure_from_the_learned_potentials": {"cell_angstrom": [10.5, 10.5, 31.0], "elements": "O Si O O Si O O O Si O O O Si Si O O Si O O Si Si Si O O O O O O O Si Si O O Si O Si Si O Si O O O O O O O Si O O Si O Si O Si O Si O O O Si O O O Si O O Si Si O O O O O O Hf O O Hf O Hf O Hf O O Hf O O O O O O Hf O O Hf Hf O O Hf O Hf O O O O O O Hf Hf Hf O Hf O Hf Hf O Hf O O O O Hf O O O Hf Hf O O Hf O O O Hf O O Hf O O O Hf O O O Rb O O Rb Rb Rb Rb Rb Rb Rb O Rb O Rb Rb O Rb O", "tags": "111010011110011110000000011011011100110100001000111110100110100100001011222122221211212122112121111122112111112221121122112212211222121112221221111111111111111111", "positions_angstrom": [[1.732, 9.477, 10.983], [0.345, 10.298, 11.077], [5.962, 6.178, 9.295], [5.727, 4.44, 7.426], [4.218, 8.507, 12.996], [9.86, 3.636, 6.026], [4.069, 10.345, 7.765], [7.622, 7.928, 10.603], [0.919, 1.733, 13.151], [6.873, 3.9, 9.828], [4.145, 8.462, 14.55], [3.89, 1.062, 5.423], [5.192, 7.603, 6.211], [6.242, 1.126, 10.934], [0.941, 4.628, 10.147], [3.279, 5.625, 9.192], [1.643, 5.849, 9.322], [2.062, 2.992, 5.775], [9.553, 6.292, 6.184], [6.739, 4.906, 8.584], [4.602, 10.347, 6.22], [10.162, 10.208, 6.652], [0.714, 2.523, 7.963], [4.682, 3.587, 5.338], [3.867, 2.398, 7.681], [7.937, 8.661, 13.242], [2.504, 1.556, 12.675], [0.279, 1.008, 5.855], [8.969, 2.384, 9.251], [8.543, 8.677, 9.5], [3.622, 2.554, 6.062], [1.404, 7.118, 10.291], [5.02, 1.734, 11.856], [7.023, 8.631, 11.967], [6.201, 0.14, 6.387], [4.479, 6.776, 9.054], [2.527, 8.065, 10.901], [0.592, 1.201, 10.311], [4.22, 1.172, 8.707], [3.307, 1.038, 10.067], [7.399, 4.626, 5.45], [4.439, 8.884, 5.513], [8.222, 4.952, 7.898], [5.248, 6.187, 5.416], [5.74, 1.254, 9.381], [1.017, 6.368, 7.892], [5.783, 4.693, 5.834], [9.318, 7.638, 8.52], [0.369, 5.591, 12.728], [0.169, 4.49, 11.631], [3.977, 9.957, 12.266], [3.597, 0.917, 11.685], [0.152, 0.316, 12.614], [8.778, 4.847, 6.351], [6.627, 10.156, 11.427], [7.301, 9.563, 6.89], [8.658, 9.953, 6.111], [0.418, 3.006, 12.284], [2.965, 7.592, 12.394], [10.303, 7.266, 7.276], [7.528, 2.046, 11.373], [10.142, 0.188, 8.206], [4.367, 7.405, 7.581], [8.203, 3.179, 10.416], [7.586, 9.566, 8.493], [0.325, 8.695, 6.622], [10.347, 1.604, 8.974], [0.586, 2.57, 6.347], [9.048, 4.281, 11.21], [6.732, 8.081, 6.488], [9.577, 9.507, 10.481], [3.925, 7.974, 10.034], [8.797, 9.46, 23.647], [5.297, 6.737, 23.846], [1.798, 8.211, 25.232], [5.509, 4.774, 20.225], [3.539, 1.816, 25.656], [0.044, 0.375, 24.126], [5.29, 4.208, 23.65], [0.044, 5.624, 24.133], [8.534, 5.318, 19.88], [5.299, 8.211, 25.237], [3.486, 5.945, 22.016], [5.394, 9.357, 17.372], [7.045, 0.373, 24.133], [0.458, 7.957, 21.761], [7.043, 1.813, 25.661], [7.232, 6.11, 22.078], [0.047, 9.506, 25.599], [1.795, 6.737, 23.844], [8.131, 3.303, 17.396], [9.089, 6.714, 21.24], [1.794, 1.487, 23.84], [7.824, 10.431, 18.775], [8.791, 2.96, 25.237], [1.424, 9.58, 21.487], [3.423, 0.028, 21.988], [6.494, 4.23, 14.74], [6.124, 0.612, 18.121], [10.037, 8.457, 16.917], [1.792, 2.959, 25.233], [7.05, 9.507, 25.609], [2.56, 4.958, 19.62], [0.327, 6.798, 19.401], [3.547, 7.067, 25.656], [4.754, 10.457, 19.612], [4.115, 3.878, 16.791], [4.332, 4.902, 18.467], [7.454, 3.694, 19.24], [0.675, 8.53, 18.424], [0.044, 1.812, 25.657], [3.545, 5.624, 24.131], [8.796, 6.738, 23.845], [6.158, 3.461, 16.462], [1.738, 6.38, 20.875], [8.794, 1.49, 23.844], [5.381, 6.247, 21.468], [8.486, 8.505, 20.663], [3.549, 9.509, 25.608], [0.048, 7.065, 25.66], [8.465, 2.149, 20.136], [8.715, 0.061, 20.609], [5.302, 9.458, 23.651], [5.295, 1.486, 23.847], [5.277, 7.991, 20.533], [8.798, 8.211, 25.234], [7.044, 5.622, 24.134], [0.184, 5.547, 21.922], [2.518, 8.288, 20.19], [3.544, 0.373, 24.13], [7.035, 4.255, 25.611], [1.801, 9.458, 23.646], [2.39, 9.181, 17.602], [5.291, 2.961, 25.236], [6.956, 0.198, 21.817], [10.423, 0.333, 21.992], [5.225, 9.81, 21.432], [8.786, 4.21, 23.653], [7.049, 7.063, 25.662], [1.792, 4.208, 23.65], [4.0, 8.626, 18.57], [0.037, 4.255, 25.607], [3.54, 4.258, 25.608], [5.766, 2.532, 18.762], [6.406, 7.251, 15.312], [6.188, 1.411, 16.272], [6.294, 5.039, 17.801], [5.442, 4.677, 12.234], [0.2, 4.528, 18.066], [3.867, 2.849, 21.43], [10.492, 8.115, 13.977], [0.021, 2.988, 21.665], [7.809, 0.772, 14.038], [9.198, 4.178, 14.513], [0.633, 1.866, 14.691], [7.628, 7.595, 18.237], [5.602, 7.871, 12.356], [2.918, 5.989, 15.123], [9.845, 0.983, 17.108], [0.22, 10.04, 19.653], [3.425, 0.454, 15.563], [4.048, 6.759, 17.912]]}, "structure_after_r2SCAN": {"cell_angstrom": [10.5, 10.5, 31.0], "elements": "O Si O O Si O O O Si O O O Si Si O O Si O O Si Si Si O O O O O O O Si Si O O Si O Si Si O Si O O O O O O O Si O O Si O Si O Si O Si O O O Si O O O Si O O Si Si O O O O O O Hf O O Hf O Hf O Hf O O Hf O O O O O O Hf O O Hf Hf O O Hf O Hf O O O O O O Hf Hf Hf O Hf O Hf Hf O Hf O O O O Hf O O O Hf Hf O O Hf O O O Hf O O Hf O O O Hf O O O Rb O O Rb Rb Rb Rb Rb Rb Rb O Rb O Rb Rb O Rb O", "tags": "111010011110011110000000011011011100110100001000111110100110100100001011222122221211212122112121111122112111112221121122112212211222121112221221111111111111111111", "positions_angstrom": [[1.753, 9.489, 10.941], [0.379, 10.318, 11.072], [5.976, 6.191, 9.27], [5.727, 4.44, 7.426], [4.28, 8.593, 13.002], [9.86, 3.636, 6.026], [4.069, 10.345, 7.765], [7.66, 7.939, 10.625], [0.991, 1.781, 13.122], [6.856, 3.88, 9.802], [4.294, 8.645, 14.559], [3.89, 1.062, 5.423], [5.192, 7.603, 6.211], [6.268, 1.15, 10.901], [0.953, 4.625, 10.12], [3.288, 5.626, 9.156], [1.658, 5.852, 9.325], [2.062, 2.992, 5.775], [9.553, 6.292, 6.184], [6.739, 4.906, 8.584], [4.602, 10.347, 6.22], [10.162, 10.208, 6.652], [0.714, 2.523, 7.963], [4.682, 3.587, 5.338], [3.867, 2.398, 7.681], [7.998, 8.781, 13.232], [2.551, 1.643, 12.607], [0.279, 1.008, 5.855], [8.953, 2.367, 9.187], [8.56, 8.688, 9.511], [3.622, 2.554, 6.062], [1.463, 7.116, 10.305], [5.068, 1.79, 11.819], [7.067, 8.696, 11.973], [6.201, 0.14, 6.387], [4.479, 6.776, 9.054], [2.566, 8.082, 10.924], [0.6, 1.226, 10.305], [4.22, 1.172, 8.707], [3.312, 1.067, 10.052], [7.399, 4.626, 5.45], [4.439, 8.884, 5.513], [8.222, 4.952, 7.898], [5.248, 6.187, 5.416], [5.747, 1.263, 9.348], [1.017, 6.368, 7.892], [5.783, 4.693, 5.834], [9.318, 7.638, 8.52], [0.303, 5.675, 12.621], [0.14, 4.514, 11.595], [4.016, 10.018, 12.23], [3.647, 0.977, 11.663], [0.223, 0.352, 12.604], [8.778, 4.847, 6.351], [6.65, 10.176, 11.362], [7.301, 9.563, 6.89], [8.658, 9.953, 6.111], [0.407, 3.045, 12.287], [3.005, 7.69, 12.437], [10.303, 7.266, 7.276], [7.571, 2.041, 11.327], [10.142, 0.188, 8.206], [4.367, 7.405, 7.581], [8.208, 3.175, 10.36], [7.586, 9.566, 8.493], [0.325, 8.695, 6.622], [10.347, 1.604, 8.974], [0.586, 2.57, 6.347], [9.056, 4.292, 11.102], [6.732, 8.081, 6.488], [9.602, 9.534, 10.473], [3.954, 7.968, 10.045], [9.486, 9.664, 23.689], [5.986, 6.941, 23.888], [2.487, 8.415, 25.274], [6.253, 4.971, 20.279], [4.228, 2.019, 25.698], [0.733, 0.578, 24.168], [5.98, 4.411, 23.691], [0.733, 5.827, 24.175], [9.233, 5.49, 19.942], [5.988, 8.414, 25.278], [4.172, 6.136, 22.053], [6.016, 9.555, 17.408], [7.734, 0.577, 24.175], [1.146, 8.143, 21.748], [7.732, 2.016, 25.703], [7.91, 6.326, 22.124], [0.736, 9.71, 25.641], [2.484, 6.94, 23.886], [8.789, 3.434, 17.469], [9.746, 6.884, 21.323], [2.483, 1.691, 23.882], [8.454, 10.583, 18.826], [9.48, 3.163, 25.279], [2.112, 9.783, 21.549], [4.109, 0.235, 22.031], [7.272, 4.244, 14.761], [6.758, 0.796, 18.2], [10.781, 8.558, 16.935], [2.481, 3.162, 25.275], [7.74, 9.71, 25.651], [3.3, 5.094, 19.678], [1.141, 6.902, 19.34], [4.236, 7.271, 25.698], [5.411, 10.648, 19.674], [4.796, 4.082, 16.812], [5.052, 5.031, 18.528], [8.117, 3.882, 19.305], [1.344, 8.702, 18.501], [0.733, 2.016, 25.699], [4.234, 5.827, 24.173], [9.485, 6.941, 23.887], [6.836, 3.607, 16.509], [2.44, 6.569, 20.915], [9.483, 1.694, 23.886], [6.061, 6.443, 21.517], [9.213, 8.658, 20.642], [4.238, 9.713, 25.649], [0.738, 7.268, 25.702], [9.128, 2.319, 20.161], [9.405, 0.227, 20.639], [5.992, 9.661, 23.693], [5.984, 1.69, 23.889], [5.957, 8.198, 20.609], [9.487, 8.414, 25.276], [7.733, 5.826, 24.176], [0.879, 5.742, 21.938], [3.207, 8.495, 20.255], [4.233, 0.577, 24.172], [7.724, 4.459, 25.652], [2.49, 9.662, 23.688], [3.079, 9.227, 17.641], [5.98, 3.165, 25.277], [7.657, 0.376, 21.855], [11.104, 0.522, 22.021], [5.914, 10.014, 21.506], [9.475, 4.413, 23.694], [7.738, 7.267, 25.703], [2.481, 4.412, 23.692], [4.697, 8.81, 18.693], [0.726, 4.459, 25.648], [4.229, 4.462, 25.649], [6.391, 2.745, 18.813], [6.584, 7.424, 15.446], [6.784, 1.564, 16.34], [7.001, 5.214, 17.822], [5.984, 4.828, 12.512], [0.92, 4.397, 18.439], [4.532, 3.061, 21.518], [10.565, 8.13, 13.908], [0.585, 3.183, 21.794], [8.101, 1.0, 14.0], [9.969, 4.406, 14.937], [0.802, 1.906, 14.67], [8.312, 7.727, 18.23], [5.649, 7.937, 12.356], [2.95, 6.826, 15.966], [10.356, 1.061, 17.105], [0.894, 10.268, 19.668], [3.967, 0.658, 15.682], [4.827, 6.943, 18.075]]}, "run_times": ["melt and quench of 2 cells with the learned potential PET-MAD, 64 runs (162 atoms): 3,650 to 7,437 s each on 4 vCPUs (AMD EPYC).", "r²SCAN relaxation, 106 runs (162 atoms): 187 to 972 s each on 16 vCPUs (AMD EPYC, Intel Xeon).", "HSE06 single point, 4 runs (162 atoms): 448 to 1,031 s each on 16 vCPUs (AMD EPYC, Intel Xeon).", "r²SCAN relaxation (162 atoms): 435 s on 16 vCPUs (AMD EPYC)."]}